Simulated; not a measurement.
{"formula": "HgGa4P4Se", "space_group": "R3m", "property": "point defect", "of": {"defect": "C on P's site", "site": ["P", "3a", 0, 0, 0.843]}, "method": {"name": "DD-RSH-CAM supercell at one k-point, with the atoms held where r²SCAN left them after a search in PBEsol, and corrected for its size", "program": "VASP 6.6.1, with our DFT code for the band gap and the permittivities, and pydefect 0.10.1 for the correction", "known_error": "Four deep acceptors' levels were 0.4 to 1.2 eV deeper than measured."}, "notes": ["Only the nearest neighbours are listed, so longer bonds may be left out.", "A shallow level's depth isn't the hybrid's own, since the model takes its mass and permittivity from the study in r²SCAN.", "The remaining notes are on the crystal's structure and ground state.", "With spin–orbit coupling a gap in r²SCAN is usually too narrow, so it needn't be nearer the real one than the gap without."], "caution": "Some of these results are doubtful; see the notes after them.", "values": {"host_band_gap_eV": 1.75, "stable_charges": [0, -1], "transition_levels": [{"charges": "0/-1", "above_valence_band_eV": 0.05, "below_conduction_band_eV": 1.7, "kind": "shallow acceptor"}]}, "structure": {"cell": {"a": 3.904, "c": 49.27}, "sites": [["Hg", "3a", 0, 0, 0], ["Ga", "3a", 0, 0, 0.1919], ["Ga", "3a", 0, 0, 0.398], ["Ga", "3a", 0, 0, 0.5885], ["Ga", "3a", 0, 0, 0.795], ["P", "3a", 0, 0, 0.0494], ["P", "3a", 0, 0, 0.2399], ["P", "3a", 0, 0, 0.4461], ["P", "3a", 0, 0, 0.843], ["Se", "3a", 0, 0, 0.6374]], "relaxed_in": "r²SCAN", "starting_structure": "a calculated one, made by putting other elements into a structure from the Materials Project or the Crystallography Open Database and relaxing it with the learned potential PET-OMat"}, "ground_state": {"method": "r²SCAN", "program": "our DFT code", "energy_above_hull_meV_per_atom": 29, "magnetic_order": "none"}, "notes_on_the_results": {"notes": ["Charges from +1 to −1 were calculated, in a supercell of 70 atoms whose images lie 10.3 Å apart. There, at one mean-value k-point, away from Γ, VASP relaxed ten defect structures with PBEsol, and then, with r²SCAN, the best at each charge that the defect held. A relaxation stops, often at its first step in the second functional, once it is predicted to gain under 4 meV more in the first or 8 meV in the second, and that gain is counted. One that runs out of steps may have up to 50 meV left. The size correction (after Kumagai and Oba) uses a static permittivity of 12.9 to 14.5 by axis. Of three sites it is on the one that is lowest at a charge of −1, by 0.04 and 0.21 eV in PBEsol. Its other charges were started only there, and on another site its levels may differ. Of the four sites that P has, only three were calculated.", "VASP then ran DD-RSH-CAM on two of the defect's structures and on the perfect cell, with the atoms held. Those are the states that were stable in r²SCAN or might become so, and the hybrid hasn't tested any other charge. The valence-band top is the perfect cell's highest level, moved by r²SCAN's step from its k-point to the true top, and the gap of 1.8 eV is DD-RSH-CAM's by our DFT code. These values leave out spin–orbit coupling, which narrows the ground state's gap by 0.11 eV. DD-RSH-CAM's share of exact exchange falls from 100% at short range to 10% at long range, which is the inverse of the crystal's electronic permittivity, and is half way between at 0.4 Å.", "As the Fermi level rises through the gap, the defect's charge goes from 0 to −1. (0/−1) is shallow: no deeper state of its hole was found, and a hydrogen-like model with a calculated band mass of 0.76 free-electron masses binds it by roughly 0.053 eV. No positive state was found to be stable in the gap.", "Counting from the valence-band top, the study from r²SCAN's energies, in HSE06's gap of 1.6 eV, has (0/−1) shallow, about 0.053 eV from the valence-band top by a hydrogen-like model.", "At a charge of −1, it has 4 Ga at 2.03 to 2.06 Å, where P had 4 Ga at 2.38 Å.", "In DD-RSH-CAM some of the charge is in a band at a charge of 0, so that state is left out.", "These further numbers aren't settled. A state at a charge of 0 isn't counted, since some of the charge is in a band. If it is counted, then by DD-RSH-CAM's own states, at 0 and −1, (0/−1) lies 0.16 eV above the valence-band top. The energy of so spread a hole depends on the cell. At its one k-point, the perfect crystal's highest filled level lies 0.10 eV below the valence-band top, and the hole gains up to 0.16 eV by exchange with itself.", "The remaining notes are on the crystal's structure and ground state.", "Without spin–orbit coupling, a narrow gap in r²SCAN of a compound of Sb, Te, Hg or Tl can be too wide as well as too narrow."]}, "run_times": {"this_property": ["Our DFT code, r²SCAN DFPT permittivity and Born charges with their ground state (10 atoms, 128 k-points, 1,024-point k-mesh for the density and further k-points of its own for the field's response): 1.9 min on 16 vCPUs (AMD EPYC).", "Our DFT code, RPA@r²SCAN dielectric matrix at one q-point with its ground state (10 atoms, 4 k-points, 904 empty bands, 150 eV screening cutoff): 10 s on 16 vCPUs (AMD EPYC).", "Our DFT code, DD-RSH-CAM single point (10 atoms, 100 k-points): 30 min on 16 vCPUs (AMD EPYC).", "Our DFT code, DD-RSH-CAM's screened stand-in single point with band energies (10 atoms, 100 k-points, bands at 2 k-points): 37 min on 16 vCPUs (AMD EPYC).", "Our DFT code, r²SCAN single point (10 atoms, 49 k-points): 11 s on 4 vCPUs (AMD EPYC).", "Our DFT code, HSE06 single point with band energies (10 atoms, 100 k-points, bands at 2 k-points): 40 min on 16 vCPUs (AMD EPYC).", "Our DFT code, r²SCAN single point with band energies (10 atoms, 121 k-points, bands at 4 k-points): 13 s on 4 vCPUs (AMD EPYC).", "Our DFT code, r²SCAN DFPT Γ-point phonons, permittivity and Born charges with their ground state (10 atoms, 128 k-points, 1,024-point k-mesh for the density and further k-points of its own for the field's response): 2.3 min on 16 vCPUs (AMD EPYC).", "pydefect, finite-size charge corrections, 10 runs: 2 to 3 s each on 4 vCPUs, summing to 22 s.", "Its runs, timed or not, include those on the perfect crystal, and the semilocal search for the defect's structures."]}}